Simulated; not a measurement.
{"capacitor": "A film of polar (Pca2₁) ZrO₂ (001), 8 cation planes thick, at the polar bulk's lattice, between RuAl(110) electrodes", "model": "It's a periodic stack at 0 K, which starts as one domain with abrupt, coherent interfaces, though the search may move their outermost anions. One slab of the electrode joins the film's top to the next image's bottom, which shorts the capacitor. The cell's area is 80.0 Å², each plane has 6 of the film's cations, and the electrodes are strained onto it. Unless a change is named, the film starts stoichiometric, with each face ending in half of a plane of O, one for each outermost cation. Polarisation is counted from the cubic fluorite's, with every O kept between its two planes of cations.", "method": "Plane-wave PAW DFT in VASP 6.6.1 at 520 eV, with 2 irreducible k-points, Gaussian smearing of 0.15 eV and no spin. For each face the learned potential PET-MAD proposed structures, from a basin-hopping search of the registry and the outermost atoms' places, at one orientation of the electrode. Where it found several low ones, they were ranked by three DFT steps each, in a film of 6 cation planes whose middle was held as in the bulk. The whole stack's atoms and its third cell vector were then relaxed in r²SCAN+rVV10, with PET-MAD proposing the steps. Every other method is a single point on that structure. A barrier is the distance from the Fermi level to the film's band edge, extrapolated to its outermost cations along the straight line of the electrostatic potential at its middle's atoms, whose slope is the field. In a polar (001) fluorite that line is fitted with a tail from each face, which falls to 31% a plane, so its field is the one that the middle would have without the faces' distortions. r²SCAN+rVV10's edges are those of a crystal that repeats the film's middle, on a Γ-centred mesh and without spin–orbit coupling. Each other method's edges are those, moved by its difference from r²SCAN+rVV10 in the bulk. r²SCAN+rVV10, PBEsol, LDA and RPBE, whose gaps are too small, are each self-consistent in the whole stack, as is TASK, whose gap is wider. The values with HSE06's edges keep r²SCAN+rVV10's potential and Fermi level in the stack. The polarisation is the Berry phase of the crystal that repeats the middle, and the displacement field adds the electrons' response to the film's field, by PBEsol's optical permittivity. A layer's offset is null where it lacks a fifth or more of the bulk's anions. A contact is a pair within 1.2 times the sum of its covalent radii, and isn't a bond where anions lie between two metals.", "known_errors": "These ideal interfaces miss our marks against measured ones, which are rough, oxidised and full of defects. Our 52 barriers with HSE06's edges are a mean of 0.6 eV (28%) off, counting three that we couldn't calculate as wholly wrong, and their changes between electrodes 0.47 eV (94%), with 71% of signs right. In GaN the Fermi level always came out too near the valence band, by up to 1.2 eV. In our own tests, HSE06 in the whole stack differed from its edges alone by a mean of 0.15 eV, and by up to 0.7 (25%). An electrode twice as thick moved two stacks' barriers by up to 0.07 eV (3%), and Quantum ESPRESSO matched VASP's PBEsol barriers to a mean of 0.01 eV (under 1%). The barriers' changes on switching also miss our mark. Eight are a mean of 0.7 eV (130%) from measured ones, which is worse than guessing no change. SrRuO₃'s screening length on BaTiO₃ is 2.1 and 3.4 times two measured ones. An electrode twice as thick moved two stacks' changes by 0.05 eV (14 and 10%). Faces of nearly the same energy can have very different barriers, and the search can miss a lower one. Between HfO₂, Hf₀.₅Zr₀.₅O₂ and ZrO₂ on one electrode, beyond the usual shift between those films, 30% of the barriers differed by over 0.25 eV (14% of their mean), and the worst by 2.5 eV, which can reverse the change on switching. So such a difference may come from the face that was found, and not from the film or electrode.", "numerical_checks": "The relaxation took 5 DFT points, and left a largest force of 0.019 eV/Å. With the faces' tails fitted, r²SCAN+rVV10's voltage across the film, as the top's barrier less the bottom's, is 0.40 V, where a plain line gives 0.18. A single point with spin ended with moments of up to 0.42 µB, on Ru, and an energy 0.016 eV a cell lower. A finer k-mesh moves PBEsol's barriers by up to 0.003 eV (0.1% of its gap), and the voltage across the film from 0.388 to 0.393 V (by 1%). Spin moves r²SCAN+rVV10's barriers by up to 0.013 eV (0.3% of its gap), and the voltage across the film from 0.396 to 0.411 V (by 4%).", "the_film's_bulk": {"lattice": "stress-free", "atoms_in_its_cell": 12, "that_cell's_r²SCAN+rVV10_edges_A": [5.269, 5.059, 5.081], "angles_deg": [90.0, 90.0, 90.0], "gaps_eV": {"r²SCAN+rVV10": 4.39, "PBEsol": 3.83, "LDA": 3.79, "RPBE": 3.93, "TASK": 5.1, "HSE06": 5.53}, "the_polar_phase's_r²SCAN+rVV10_polarisation_across_the_film_uC_per_cm2": 54.3, "its_PBEsol_optical_permittivity": 5.43}, "the_electrodes": {"crystal": "CsCl-type RuAl", "face": "RuAl(110)", "r²SCAN+rVV10_bulk_a_b_c_A": [2.981, 2.981, 2.981], "principal_strains_to_fit_the_film_percent": [3.9, 2.1], "atomic_planes": 5, "atoms_in_its_first_plane": {"Al": 6, "Ru": 6}}, "on_switching": {"about": "The downward state is the upward one inverted. Each polarity has its own lowest interfaces, so these include any change in their bonding or registry, which a real electrode may not follow. The effective screening length is ε₀ times the barrier's change over the displacement field's, and is negative where that bonding outweighs the imperfect screening.", "either_electrode": {"electron_barrier_with_the_polarisation_pointing_away_less_towards_it_eV": {"r²SCAN+rVV10": -0.4, "PBEsol": -0.39, "LDA": -0.39, "RPBE": -0.4, "TASK": -0.42, "the_methods_agree_in_sign": "yes", "PBEsol_on_a_finer_k-mesh": -0.39, "r²SCAN+rVV10_with_spin": -0.41}, "r²SCAN+rVV10_effective_screening_length_A": -0.03}}, "polarised_upwards": {"outcome": "It stays polar, with 107% of the bulk's polarisation across its middle.", "between_the_outermost_cation_planes_A": 17.66, "barriers_at_the_bottom_and_top_eV": {"HSE06's edges on r²SCAN+rVV10's line-up": {"for_electrons": [1.93, 2.32], "for_holes": [3.62, 3.22]}, "r²SCAN+rVV10": {"for_electrons": [1.52, 1.92], "for_holes": [2.89, 2.49]}, "PBEsol": {"for_electrons": [1.26, 1.65], "for_holes": [2.58, 2.19]}, "LDA": {"for_electrons": [1.21, 1.6], "for_holes": [2.59, 2.2]}, "RPBE": {"for_electrons": [1.31, 1.71], "for_holes": [2.63, 2.23]}, "TASK": {"for_electrons": [1.84, 2.26], "for_holes": [3.28, 2.86]}, "PBEsol_on_a_finer_k-mesh": {"for_electrons": [1.26, 1.65], "for_holes": [2.58, 2.19]}, "r²SCAN+rVV10_with_spin": {"for_electrons": [1.51, 1.92], "for_holes": [2.9, 2.49]}}, "upward_field_in_the_film_MV_per_cm": {"r²SCAN+rVV10": 2.2, "PBEsol": 2.2, "LDA": 2.2, "RPBE": 2.2, "TASK": 2.4}, "r²SCAN+rVV10_in_the_middle": {"upward_polarisation_of_its_structure_at_no_field_uC_per_cm2": 58.3, "upward_displacement_field_uC_per_cm2": 59.4, "strain_across_the_film_percent": -0.3}, "r²SCAN+rVV10_cation_planes_from_the_bottom": {"height_A": [0.0, 2.51, 5.06, 7.6, 10.13, 12.66, 15.18, 17.66], "cations'_offset_above_their_layer's_anions_A": [null, 0.3, 0.31, 0.31, 0.31, 0.32, 0.33, null], "that_offset_in_the_bulk_A": [0.29, 0.29, 0.29, 0.29, 0.29, 0.29, 0.29, 0.29], "states_at_the_Fermi_level_per_eV_and_cation": [0.055, 0.0028, 0.00022, 1.6e-05, 4e-05, 0.00053, 0.0056, 0.11], "cations'_mean_Bader_charge_e": [2.51, 2.68, 2.68, 2.68, 2.68, 2.68, 2.68, 2.35]}, "r²SCAN+rVV10_interfaces": {"bottom": {"outermost_cations_to_the_electrode's_first_plane_A": 2.74, "that_plane's_buckling_A": 0.25, "outermost_non-metals'_heights_beyond_those_cations_A": {"O": [1.2, 1.22, 1.24, 1.44, 1.44, 1.58]}, "contacts_from_the_film_to_the_electrode": [{"pair": "O–Al", "per_nm2": 7.5, "shortest_and_mean_A": [1.83, 1.86]}, {"pair": "O–Ru", "per_nm2": 11.3, "shortest_and_mean_A": [2.15, 2.22]}, {"pair": "Zr–Ru", "per_nm2": 12.5, "shortest_and_mean_A": [2.74, 3.32]}, {"pair": "Zr–Al", "per_nm2": 6.3, "shortest_and_mean_A": [2.97, 3.08]}], "Bader_charge_of_the_electrode's_nearer_half_e_per_nm2": 4.16, "outermost_non-metals'_mean_Bader_charges_e": {"O": -1.4}, "search": "PET-MAD relaxed 192 structures, and DFT tried 4. In J/m² over the chosen one they had 0.02, 0.00, 0.04, 0.04 in r²SCAN+rVV10, roughly, and -0.02, 0.00, 0.02, 0.10 on PET-MAD."}, "top": {"outermost_cations_to_the_electrode's_first_plane_A": 2.43, "that_plane's_buckling_A": 0.46, "outermost_non-metals'_heights_beyond_those_cations_A": {"O": [0.26, 0.29, 0.39, 0.51, 0.69, 0.75]}, "contacts_from_the_film_to_the_electrode": [{"pair": "O–Al", "per_nm2": 3.8, "shortest_and_mean_A": [1.93, 1.96]}, {"pair": "O–Ru", "per_nm2": 6.3, "shortest_and_mean_A": [2.11, 2.23]}, {"pair": "Zr–Ru", "per_nm2": 16.3, "shortest_and_mean_A": [2.6, 3.1]}, {"pair": "Zr–Al", "per_nm2": 13.8, "shortest_and_mean_A": [2.85, 3.12]}], "Bader_charge_of_the_electrode's_nearer_half_e_per_nm2": -0.06, "outermost_non-metals'_mean_Bader_charges_e": {"O": -1.34}, "search": "PET-MAD relaxed 192 structures, and DFT tried 4. In J/m² over the chosen one they had 0.01, 0.00, 0.06, 0.06 in r²SCAN+rVV10, roughly, and -0.02, 0.00, 0.00, 0.03 on PET-MAD."}}, "r²SCAN+rVV10_structure": {"formula": "O96Zr48Al30Ru30", "cell_A": [[5.269, 0.0, 0.0], [0.0, 15.177, 0.0], [0.847, -1.256, 31.028]], "only_these_atoms_are_printed": "those from 0.7 Å inside the outermost cations' planes to 3.7 Å outside", "atoms_x_y_z_A": "Al 1.76 12.78 -2.91; Al 5.10 10.54 -2.90; Ru 0.65 0.20 -2.77; Ru 4.16 5.33 -2.74; Al 3.67 7.86 -2.72; Al 5.24 2.63 -2.72; Ru 1.03 7.81 -2.72; Ru 2.54 2.88 -2.72; Al 1.50 5.35 -2.69; Ru 4.34 13.01 -2.67; Ru 2.55 10.29 -2.67; Al 3.22 0.33 -2.65; O 0.79 9.73 -1.58; O 4.22 3.49 -1.44; O 0.93 13.57 -1.44; O 1.58 4.20 -1.24; O 3.45 14.33 -1.22; O 3.55 8.98 -1.20; Zr 5.19 15.12 -0.10; Zr 5.16 4.98 -0.04; Zr 2.53 12.79 -0.04; Zr 2.53 2.68 0.01; Zr 2.47 7.65 0.04; Zr 5.02 10.06 0.12; O 0.84 1.65 0.64; O 3.41 6.01 0.66; O 3.53 1.03 0.69; O 0.78 11.75 0.69; O 0.74 6.67 0.70; Zr 0.18 7.58 17.60; Zr 0.07 2.63 17.63; Zr 2.76 5.01 17.64; Zr 0.30 12.72 17.67; Zr 2.96 10.01 17.70; Zr 2.72 15.12 17.73; O 4.81 10.90 17.92; O 2.00 6.80 17.95; O 2.16 11.84 18.05; O 4.51 0.85 18.17; O 4.60 5.80 18.35; O 1.81 1.74 18.41; Ru 5.23 4.18 19.85; Al 2.26 11.67 19.97; Ru 3.50 1.53 19.98; Ru 1.72 6.64 20.04; Ru 4.92 11.56 20.05; Ru 3.32 9.09 20.11; Ru 1.70 14.16 20.11; Al 4.27 6.62 20.13; Al 0.92 1.54 20.14; Al 4.35 14.12 20.19; Al 0.70 9.09 20.21; Al 2.56 4.07 20.31"}}, "run_times": ["r²SCAN+rVV10 relaxation of the film's bulk crystal in VASP (12 atoms): 608 s on 32 vCPUs (AMD EPYC).", "r²SCAN+rVV10, PBEsol, LDA, RPBE, TASK band edges of the film's bulk crystal in VASP (12 atoms): 92 s on 32 vCPUs (AMD EPYC).", "HSE06 band edges of the film's bulk crystal in VASP (12 atoms): 2,387 s on 32 vCPUs (AMD EPYC).", "r²SCAN+rVV10 Berry phases and PBEsol optical permittivity of the film's bulk crystal in VASP (12 atoms): 736 s on 32 vCPUs (AMD EPYC).", "r²SCAN+rVV10 relaxation of an electrode's bulk crystal in VASP (2 atoms): 301 s on 16 vCPUs (AMD EPYC).", "search for an interface's structure with the learned potential PET-MAD, 2 runs (132 atoms): 456 to 564 s each on 32 vCPUs (Intel Xeon).", "first relaxation of a capacitor with the learned potential PET-MAD, 8 runs (168 to 204 atoms): 14 to 22 s each on 8 vCPUs (AMD EPYC, Intel Xeon).", "r²SCAN+rVV10 relaxation of a capacitor in VASP, with steps from PET-MAD, 8 runs (168 to 204 atoms): 1,271 to 3,810 s each on 32 vCPUs (AMD EPYC, Intel Xeon).", "r²SCAN+rVV10 single point of a capacitor in VASP, with Bader charges by critic2 (204 atoms): 1,250 s on 32 vCPUs (AMD EPYC).", "PBEsol, LDA, RPBE single points of a capacitor in VASP (204 atoms): 1,628 s on 32 vCPUs (AMD EPYC).", "PBEsol single point of a capacitor in VASP (204 atoms): 1,471 s on 32 vCPUs (AMD EPYC).", "r²SCAN+rVV10 single point of a capacitor with spin in VASP (204 atoms): 4,076 s on 32 vCPUs (AMD EPYC).", "TASK single point of a capacitor in VASP (204 atoms): 1,580 s on 32 vCPUs (AMD EPYC).", "r²SCAN+rVV10 band edges and Berry phase of a crystal that repeats the film's middle in VASP (12 atoms): 76 s on 32 vCPUs (AMD EPYC)."]}